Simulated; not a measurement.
{"formula": "Nb2OsPtSn2", "space_group": "I-42d", "property": "Bader charges", "method": {"name": "r²SCAN, with Bader's analysis of the density", "program": "our DFT code", "known_error": "In our tests on over 100 crystals, our DFT code's and VASP's mean charges of an element differed by 0.01 e in the median, and by about 0.3 e at most, in perchlorates, where our DFT code's match a calculation with all the electrons."}, "notes": ["A Bader charge is not an oxidation state: in a salt it's usually smaller, and in an alloy it also counts how the atoms share the space.", "Our own script averages the atoms' charges, and gives any maximum of the density on a bond between two like atoms of a non-metal or metalloid to those atoms.", "The values leave out spin–orbit coupling.", "The remaining notes are on the crystal's structure and ground state.", "In an intermetallic compound, boride, carbide or silicide of a transition metal, the gap in r²SCAN can be too wide as well as too narrow."], "structure": {"cell": {"a": 6.234, "c": 12.439}, "sites": [["Nb", "8d", 0.2405, 0.25, 0.125], ["Os", "4a", 0, 0, 0], ["Pt", "4b", 0, 0, 0.5], ["Sn", "8d", 0.7499, 0.25, 0.125]], "relaxed_in": "r²SCAN", "starting_structure": "a calculated one from the Open Quantum Materials Database"}, "values": {"mean_charges_e": {"Nb": 1.34, "Os": -1.6, "Pt": -1.76, "Sn": 0.33}, "mean_basin_volumes_Å3": {"Nb": 15.4, "Os": 24.3, "Pt": 24.9, "Sn": 20.4}}, "ground_state": {"method": "r²SCAN", "program": "our DFT code", "energy_above_hull_meV_per_atom": 0, "magnetic_order": "none"}, "run_times": {"this_property": ["Our DFT code, r²SCAN single point with Bader charges (12 atoms, 147 k-points): 40 s on 4 vCPUs (Intel Xeon)."]}}